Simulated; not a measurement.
{"property": "core-level binding energies and their shifts (XPS)", "surface": "α-cristobalite SiO₂(101) with 4.9 single silanols per nm²", "species": "What this step leaves on the surface.", "step": "Ligand's removal by a hydrogen atom, on α-cristobalite SiO₂(101) with 4.9 single silanols per nm²: first SiMe₂(NMe₂)₂ binds at O–H and loses NMe₂ as HNMe₂; and in this step an H atom takes the grafted group's NMe₂, as HNMe₂", "equation": "O–SiMe₂(NMe₂)* + H → O–SiMe₂* + HNMe₂", "notation": "A star marks what is bound to the surface. The atoms before a grafted atom count the surface's hydrogens that its ligands have taken, and it may be bonded to more. Me is methyl and NMe₂ is dimethylamido.", "molecules": ["SiMe₂(NMe₂)₂, bis(dimethylamino)dimethylsilane", "H, hydrogen atom", "HNMe₂, dimethylamine"], "structure_from": "r²SCAN+rVV10 in our DFT code relaxed it, after a search with a learned potential. In that functional the step's energy is +0.36 eV, where a negative one is downhill. That doesn't show that the step occurs, and the product may have lower forms.", "series": ["Core levels after a step on α-cristobalite SiO₂(101) with 4.9 single silanols per nm²: first SiMe₂L₂ binds at O–H and loses L as HL; and in this step an H atom takes the grafted group's L, as HL, changing the ligand L", "Core levels after a step on α-cristobalite SiO₂(101) with 4.9 single silanols per nm²: first a precursor of Si binds at O–H and loses NMe₂ as HNMe₂; and in this step an H atom takes the grafted group's NMe₂, as HNMe₂, changing the rest of the precursor", "Core levels after a step on α-cristobalite SiO₂(101) with 4.9 single silanols per nm²: first SiMe₂(NMe₂)₂ binds at O–H and loses NMe₂ as HNMe₂; and in this step an H atom takes the grafted group's L, as HL, changing which ligand L reacts"], "slab": "The slab was cut from the bulk crystal, with two sheets of tetrahedra. Its lowest layers are held at the bulk's places, and their cut bonds are capped with H. Its top was annealed with the learned potential PET-MAD-S 1.6, and r²SCAN+rVV10 then chose among several forms. Here its cell has 64 O, 33 Si, 21 H and 2 C in all, on 1.63 nm², which makes 0.61 of the added species per nm².", "definition": "A binding energy is the energy that takes one electron out of that atom's core shell, with the other electrons relaxed and the nuclei held, as in the main line of an X-ray photoelectron spectrum (XPS). It counts from the clean face's vacuum level, with the substrate's own lines held where they are on the clean face, as spectra are aligned in practice. A measured spectrum counts from the sample's Fermi level, and so lies several eV lower, so it's the distances between the lines here, the substrate's included, that compare with one. A shift is this line less the other, so that a positive one is a higher binding energy. Its initial-state part is the change in the depth of the shell's Kohn–Sham level without a hole, and its final-state part is the rest, which is negative where the hole is better screened. Satellites, multiplets and vibrations are left out.", "method": "Plane-wave PAW DFT in VASP 6.6.1, in r²SCAN, HSE06 and PBEsol, all on that one structure, with a cutoff of 450 eV, real-space projectors, Gaussian smearing of 0.05 eV, the Γ point, and the Coulomb kernel cut off across the vacuum. The PAW files are O, Si_GW, H and C. Each energy is the difference of two self-consistent total energies, with and without the hole (ΔSCF). The hole is spherical and has no spin, and the rest of the core is frozen. The runs are spin-polarised, with the total moment held at 1 μB. The electron leaves the slab. Our own classical correction turns the thin slab, with a hole in every cell, into a thick solid with one hole. It treats the hole as a charge in a layered dielectric (after Komsa and Pasquarello, Phys. Rev. Lett. 110, 095505, 2013), whose permittivity is the slab's own answer to a field in r²SCAN. With a hole the bands' fillings are held, with few or no empty bands, so VASP's warnings of too few bands and of their order are expected. The energy is minimised until a step gains under 3 meV, or for at most 21 steps (twice, if those still gain over 30), in PBEsol from the ground state's orbitals, and then in each other functional from the last one's. That aims at the state which grows out of the ground state, though where the hole pulls an empty level down, electrons can drift into it. Charges are Bader's, from critic2, and count the hole's own. They're only a rough guide to a shift, since a hole makes its atom's basin swell, and the border between two atoms of one element moves easily. So a species' gain of Bader electrons overstates what the hole draws from the slab, most of all where its atom is bonded to the surface. A bond here is a distance within about 0.4 Å of the sum of two covalent radii. For H that is 0.3 Å, so a line's fragment may be named without an H that bridges to the surface.", "scale": "The calculation gives only differences, so each functional is made to match one measured line of each element, which no shift depends on: Si 2p3/2 at 107.1 eV in SiH4 gas (our estimate from the 107.3 eV that Ozaki et al., 2016 give for Si 2p, which we take for the doublet's centre); C 1s at 290.84 eV in CH4 gas (as given by Wang and Chong, 2025); O 1s at 539.9 eV in H2O gas (as given by Ozaki et al., 2016).", "known_errors": "Our lab check was on OH, water and small molecules on oxides, half of them on TiO₂. r²SCAN missed 14 measured shifts between two lines of one element in one sample by 0.30 eV on average, or 11% of their mean size (HSE06 by 0.31 eV and PBEsol by 0.29 eV), and by 1.1 at most, and had the right sign in 14 of the 14 of 0.2 eV or more. It missed 4 distances between lines of unlike elements by 0.34 eV on average, or 0.16% (HSE06 by 0.26 eV and PBEsol by 0.53 eV), and by 0.5 at most. That met our own marks. It had no case like this one, with such a species on this sort of substrate, so these values' errors may be larger. On the molecules by which we chose the PAW files, r²SCAN's shifts differed on average from those of all-electron PySCF, whose whole core relaxes, by 0.18 eV for Si (7%; 6 molecules; 0.11 eV in the final-state part alone), 0.05 eV for C (1%; 10 molecules; 0.03 eV in the final-state part alone) and 0.03 eV for O (2%; 8 molecules; 0.05 eV in the final-state part alone). In tests on a few insulators and semiconductors, a line moved by 0.03 eV on average and 0.16 at most with the holes twice as far apart, at the same coverage (21 holes, in PBEsol); by 0.03 eV on average and 0.10 at most with a thicker slab (9 holes, in PBEsol); by 0.01 eV on average and 0.08 at most with a finer k-mesh (15 holes, in PBEsol); by 0.03 eV on average and 0.13 at most with a cutoff of 600 eV and exact projectors (9 holes, in r²SCAN). Between our thin slabs of one compound, the distance of the substrate's own lines from each other varies by up to about 0.4 eV (0.7 in SrTiO₃). No shift of a surface species from a free molecule was checked against measurements, and such a one also has the error of the face's vacuum level. The lines are for this coverage, and include the field of the species in the other cells. In three PBEsol tests outside metals, a quarter of the coverage moved a line by 0.14 to 0.37 eV, or 14 to 27% of the species' change to the vacuum level. A line also depends on its structure: bonds 0.02 Å shorter moved one molecule's Hf 4f by 0.22 eV.", "substrate": {"about": "Its own lines are of a hole on one atom near the clean slab's middle, which is only 4 Å under its outermost atoms, moved by their initial-state shifts to the mean of that element's atoms there.", "binding_energy_eV": {"Si 2p3/2": {"r²SCAN": 108.64, "HSE06": 108.69, "PBEsol": 108.4}, "O 1s": {"r²SCAN": 537.97, "HSE06": 537.95, "PBEsol": 537.94}}, "electronic_permittivity_in_the_slab's_middle_in_r²SCAN": 2.2, "change_of_the_vacuum_level_from_the_clean_face's_in_r²SCAN_eV": -0.38}, "lines": [{"line": "Si 2p3/2", "atom": "Si1", "which_is": "Si in C2H6Si, bonded to 2 C, and to O of the surface", "atoms_like_it_with_itself": 1, "bond_lengths_ang": {"C": [1.85, 1.86], "surface O": [1.64]}, "height_over_the_clean_face's_outermost_heavy_atom_ang": 1.4, "binding_energy_eV": {"r²SCAN": 106.98, "HSE06": 107.03, "PBEsol": 106.95}, "shifts": [{"from": "the substrate's own line", "eV": {"r²SCAN": -1.66, "HSE06": -1.66, "PBEsol": -1.45}, "initial-state_part_in_r²SCAN_eV": -1.27, "final-state_part_in_r²SCAN_eV": -0.39}, {"from": "free SiMe2(NMe2)2's Si bonded to 2 N and 2 C", "eV": {"r²SCAN": 1.04, "HSE06": 1.06, "PBEsol": 1.05}, "initial-state_part_in_r²SCAN_eV": 1.55, "final-state_part_in_r²SCAN_eV": -0.51}], "in_r²SCAN": {"bader_charge_without_and_with_the_hole_e": [2.23, 1.82], "species'_gain_of_bader_electrons_with_the_hole": 0.33, "moment_without_and_with_the_hole_muB": [0.25, 0.35], "correction_for_the_hole's_images_already_included_eV": 2.22}}, {"line": "C 1s", "atom": "C2", "which_is": "C in C2H6Si, bonded to 3 H and Si", "atoms_like_it_with_itself": 2, "bond_lengths_ang": {"H": [1.09, 1.09, 1.09], "Si": [1.85]}, "height_over_the_clean_face's_outermost_heavy_atom_ang": 2.5, "binding_energy_eV": {"r²SCAN": 290.0, "HSE06": 290.03, "PBEsol": 290.06}, "shifts": [{"from": "free SiMe2(NMe2)2's C bonded to 3 H and Si", "eV": {"r²SCAN": 0.42, "HSE06": 0.43, "PBEsol": 0.42}, "initial-state_part_in_r²SCAN_eV": 0.95, "final-state_part_in_r²SCAN_eV": -0.53}], "in_r²SCAN": {"bader_charge_without_and_with_the_hole_e": [-0.77, -1.43], "species'_gain_of_bader_electrons_with_the_hole": 0.12, "range_of_the_like_atoms'_initial-state_shifts_from_this_one_eV": [0.0, 0.08], "correction_for_the_hole's_images_already_included_eV": 2.31}}, {"line": "O 1s", "atom": "O3", "which_is": "surface O bonded to Si, and to Si of the species", "atoms_like_it_with_itself": 1, "bond_lengths_ang": {"Si": [1.61], "species Si": [1.64]}, "height_over_the_clean_face's_outermost_heavy_atom_ang": 0.1, "binding_energy_eV": {"r²SCAN": 537.71, "HSE06": 537.66, "PBEsol": 537.74}, "shifts": [{"from": "the substrate's own line", "eV": {"r²SCAN": -0.27, "HSE06": -0.3, "PBEsol": -0.21}, "initial-state_part_in_r²SCAN_eV": -0.08, "final-state_part_in_r²SCAN_eV": -0.19}], "in_r²SCAN": {"bader_charge_without_and_with_the_hole_e": [-1.63, -0.92], "correction_for_the_hole's_images_already_included_eV": 2.11}}], "agreement_of_the_functionals": {"shifts_whose_sign_they_agree_on": 4, "shifts_whose_sign_they_disagree_on": 0, "their_mean_span": "0.08 eV, or 10% of the shifts' mean size"}, "clean_face's_top_atoms'_binding_energies_in_r²SCAN_eV": ["O bonded to H and Si, 0.3 Å deep: 538.52", "Si bonded to 4 O, 1.4 Å deep: 108.74", "O bonded to 2 Si, 1.3 Å deep: 538.13", "Si bonded to 4 O, 1.8 Å deep: 108.64", "O bonded to 2 Si, 1.9 Å deep: 538.04", "Si bonded to 4 O, 2.3 Å deep: 108.73", "O bonded to 2 Si, 2.9 Å deep: 537.98", "Si bonded to 4 O, 2.9 Å deep: 108.63"], "structure": {"about": "In Å, with z along the outward normal. The atoms with lines are numbered, and the rest of the species and the slab's nearest atoms follow.", "cell_ang": [[12.857, 0.0, 0.0], [-2.052, 12.692, 0.0], [0.0, 0.0, 22.0]], "atoms": ["Si1 0.00 0.00 0.00", "C2 0.70 -1.29 1.13", "O3 0.94 0.09 -1.34", "C -0.17 1.69 0.76", "H -0.85 1.68 1.62", "H 0.81 2.04 1.10", "H -0.56 2.42 0.04", "H 1.74 -1.04 1.37", "H 0.69 -2.27 0.66", "H 0.14 -1.34 2.07", "Si 1.05 0.79 -2.79", "H -2.11 -0.34 -1.13", "O 2.28 1.84 -2.74", "H 2.02 -3.28 -1.37", "O 1.26 -0.34 -3.93", "O -0.33 1.57 -3.13", "O 1.11 -3.46 -1.65", "H -2.85 2.16 -1.40", "O -3.03 3.11 -1.42", "O -2.81 -0.10 -1.77", "O 3.43 -1.55 -3.17"]}, "run_times": ["the ground state of a slab in VASP, in PBEsol and then r²SCAN and then HSE06, with its answer to a field (120 atoms): 2,319 s on 16 vCPUs (AMD EPYC).", "a core hole of a slab in VASP, in PBEsol and then r²SCAN and then HSE06, 3 runs (120 atoms): 1,158 to 1,527 s each on 16 vCPUs (AMD EPYC)."]}